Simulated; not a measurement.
{"formula": "Bi2OF4", "space_group": "C2/c", "property": "band gap", "method": {"name": "HSE06, without phonons or spin–orbit coupling, but for the values that name the coupling", "program": "dft", "known_error": "In our tests on 56 compounds of Tl, Pb or Bi, HSE06 without spin–orbit coupling missed the measured gap by 0.5 eV on average, and was usually too wide."}, "notes": ["HSE06's band edges were sought on its k-mesh, at points where the ground state's bands lie at or near their edges, and where its own levels pointed to a narrower gap. So a place that symmetry doesn't fix is usually taken from those bands, and is only rough.", "The change that spin–orbit coupling makes to the gap is from HSE06 made self-consistent with it.", "In our tests on 16 gaps under 4 eV, HSE06 with the coupling was 0.2 eV narrower than measured on average, and it can be 1 eV narrower in an ionic crystal.", "Coordinates of k are in the reciprocal axes of the conventional cell."], "caution": "The crystal's structure or ground state is in some doubt; see the notes after the results.", "values": {"band_gap_eV": 5.69, "gap_type": "indirect", "valence_top_at": "zone-boundary point k = (0.5, 0.5, 0)", "conduction_bottom_at": "near k = (1, 0.2, 0)", "least_direct_gap_eV": 5.81, "least_direct_gap_at": "near k = (1, 0.33, 0)", "band_gap_with_spin_orbit_eV": 4.96, "least_direct_gap_with_spin_orbit_eV": 5.01}, "structure": {"cell": {"a": 13.236, "b": 5.98, "c": 5.488, "beta": 115.07}, "sites": [["Bi", "8f", 0.1086, 0.2186, 0.1437], ["O", "4e", 0, 0.9817, 0.25], ["F", "8f", 0.0765, 0.3597, 0.5109], ["F", "8f", 0.2246, -0.013, 1.0075]], "relaxed_in": "r²SCAN", "starting_structure": "a calculated one from the Materials Project"}, "ground_state": {"method": "r²SCAN", "program": "dft", "energy_above_hull_meV_per_atom": 0, "band_gap_eV": 4.88, "band_gap_with_spin_orbit_eV": 4.13, "magnetic_order": "none"}, "notes_on_the_results": {"notes": ["The remaining notes are on the crystal's structure and ground state.", "The crystal's relaxation moved far from the starting structure."]}, "run_times": {"this_property": ["HSE06 single point with band energies, 2 runs (14 atoms): 12 s (16 k-points, bands at 3 k-points) and 25 s (30 k-points, bands at 9 k-points) on 16 vCPUs (AMD EPYC).", "HSE06+SOC single point with band energies (14 atoms, 16 k-points, bands at 3 k-points): 89 s on 16 vCPUs (AMD EPYC).", "Together these used 34 vCPU-minutes."]}}